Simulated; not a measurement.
{"formula": "Ba2ScGaS5", "space_group": "Cmc2_1", "property": "second-order optical susceptibility", "method": {"name": "r²SCAN perturbation theory to third order, for the electrons at low frequency with the ions held, on the structure from r²SCAN+rVV10", "program": "The DFT code, with our own scripts for the figures over directions", "known_error": "In our tests on 17 crystals with gaps over 1.5 eV in r²SCAN, a main entry was typically 15% from the one measured with infrared light and at worst 3 times it, in NaNO₂, and small entries were far rougher."}, "notes": ["The response has local fields but no excitons, and keeps r²SCAN's own gap, which is about 2.2 eV on its k-mesh, though a mesh can miss the band edges.", "d is half of χ⁽²⁾, in Voigt's notation with x, y and z along a, b and c. Symmetry, and Kleinman's at low frequency, gives the entries that aren't listed, and all change sign in the inverted crystal.", "A powder's d is Kurtz and Perry's root mean square over orientations, which ignores phase matching. The largest d is a size, without its sign.", "The remaining notes are on the crystal's structure and ground state.", "The gap in r²SCAN+rVV10 is typically 20 to 30% too narrow, by our tests."], "structure": {"cell": {"a": 3.939, "b": 17.882, "c": 12.702}, "sites": [["Ba", "4a", 0, 0.1199, 0], ["Ba", "4a", 0, 0.1321, 0.3676], ["Sc", "4a", 0, 0.2083, 0.662], ["Ga", "4a", 0, 0.4392, 0.2514], ["S", "4a", 0, 0.0513, 0.6503], ["S", "4a", 0, 0.2945, 0.0319], ["S", "4a", 0, 0.3141, 0.304], ["S", "4a", 0, 0.3449, 0.6809], ["S", "4a", 0, 0.5002, 0.4036]], "relaxed_in": "r²SCAN+rVV10", "starting_structure": "a calculated one from the Alexandria database"}, "values": {"powder_d_pm_per_V": 5.69, "largest_d_with_pump_and_harmonic_polarised_alike_pm_per_V": 8.54, "light_polarised_for_that_d": "at θ = 57° from z and φ = 0° from x", "d_pm_per_V": {"d31": -7.94, "d32": 4.81, "d33": 3.61}, "refractive_indices_for_light_polarised": {"along a": 2.394, "along b": 2.281, "along c": 2.27}, "miller_ratio_pm_per_V": 0.068}, "ground_state": {"method": "r²SCAN+rVV10", "program": "dft", "energy_above_hull_meV_per_atom": 17, "magnetic_order": "none"}, "notes_on_the_results": {"notes": ["Miller's ratio is the powder's d over the cube of the mean linear susceptibility. The run bounds its own numerical error at 0.01 pm/V in an entry of d."]}, "run_times": {"this_property": ["r²SCAN DFPT Raman tensors and χ⁽²⁾ with their ground state (18 atoms, 24 k-points, 162-point k-mesh for the density and further k-points of its own for the field's response): 4.4 min on 16 vCPUs (AMD EPYC)."]}}